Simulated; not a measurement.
{"formula": "Hf4C3N", "space_group": "Pm-3m", "property": "Bader charges", "method": {"name": "r²SCAN, with Bader's analysis of the density", "program": "our DFT code", "known_error": "In our tests on over 100 crystals, our DFT code's and VASP's mean charges of an element differed by 0.01 e in the median, and by about 0.3 e at most, in perchlorates, where our DFT code's match a calculation with all the electrons."}, "notes": ["A Bader charge is not an oxidation state: in a salt it's usually smaller, and in an alloy it also counts how the atoms share the space.", "Our own script averages the atoms' charges, and gives any maximum of the density on a bond between two like atoms of a non-metal or metalloid to those atoms.", "Electrons between the atoms, as in an electride, count as an atom's unless the density has a maximum there.", "The values leave out spin–orbit coupling."], "structure": {"cell": {"a": 4.612}, "sites": [["Hf", "1a", 0, 0, 0], ["Hf", "3c", 0, 0.5, 0.5], ["C", "3d", 0.5, 0, 0], ["N", "1b", 0.5, 0.5, 0.5]], "relaxed_in": "r²SCAN", "starting_structure": "a calculated one from the Alexandria database"}, "values": {"mean_charges_e": {"Hf": 2.08, "C": -2.13, "N": -1.93}, "mean_basin_volumes_Å3": {"Hf": 11.0, "C": 13.8, "N": 12.5}}, "ground_state": {"method": "r²SCAN", "program": "our DFT code", "energy_above_hull_meV_per_atom": 2, "magnetic_order": "none"}, "run_times": {"this_property": ["Our DFT code, r²SCAN single point with Bader charges (8 atoms, 11×11×11 k-mesh): 12 s on 4 vCPUs (AMD EPYC)."]}}